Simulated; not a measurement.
{"formula": "Ba4TiSn3Si12O36", "space_group": "P312", "property": "Bader charges", "method": {"name": "r²SCAN, with Bader's analysis of the density", "program": "our DFT code", "known_error": "In our tests on over 100 crystals, our DFT code's and VASP's mean charges of an element differed by 0.01 e in the median, and by about 0.3 e at most, in perchlorates, where our DFT code's match a calculation with all the electrons."}, "notes": ["Sites are numbered by element in the order of the structure's list, and are given only where an element's atoms differ by 0.05 e or more.", "A Bader charge is not an oxidation state: in a salt it's usually smaller, and in an alloy it also counts how the atoms share the space.", "Our own script averages the atoms' charges, and gives any maximum of the density on a bond between two like atoms of a non-metal or metalloid to those atoms.", "The values leave out spin–orbit coupling.", "The remaining notes are on the crystal's structure and ground state.", "In a wide-gap oxide of Ti, V, Nb, Ta, Mo or W, the gap in r²SCAN is typically 0 to 15% below the measured edge of absorption, by our tests."], "values": {"mean_charges_e": {"Ba": 1.71, "Ti": 2.46, "Sn": 2.71, "Si": 3.33, "O": -1.6}, "charges_of_unlike_sites_e": {"O1": -1.56, "O2": -1.56, "O3": -1.56, "O4": -1.52, "O5": -1.69, "O6": -1.69}, "mean_basin_volumes_Å3": {"Ba": 26.3, "Ti": 6.7, "Sn": 9.4, "Si": 2.8, "O": 16.3}}, "structure": {"cell": {"a": 6.728, "c": 19.732}, "sites": [["Ba", "1a", 0, 0, 0], ["Ba", "1b", 0, 0, 0.5], ["Ba", "2g", 0, 0, 0.2483], ["Ti", "1c", "1/3", "2/3", 0], ["Sn", "1d", "1/3", "2/3", 0.5], ["Sn", "2h", "1/3", "2/3", 0.2488], ["Si", "6l", 0.4491, 0.0478, 0.1224], ["Si", "6l", 0.4469, 0.0498, 0.6257], ["O", "6l", 0.0848, 0.4112, 0.1914], ["O", "6l", 0.0874, 0.4095, 0.5575], ["O", "6l", 0.088, 0.4088, 0.6937], ["O", "6l", 0.0986, 0.4217, 0.0558], ["O", "6l", 0.4167, 0.1389, 0.3742], ["O", "6l", 0.4156, 0.1412, 0.8788]], "relaxed_in": "r²SCAN", "starting_structure": "a calculated one from the Materials Project"}, "ground_state": {"method": "r²SCAN", "program": "our DFT code", "energy_above_hull_meV_per_atom": 0, "magnetic_order": "none"}, "run_times": {"this_property": ["Our DFT code, r²SCAN single point with Bader charges (56 atoms, 75 k-points): 48 s on 16 vCPUs (AMD EPYC)."]}}